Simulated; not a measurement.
{"series": "β-Hydride elimination from nBu in M(nBu)(NMe2)3, in the gas", "what_changes": "the central atom, M", "about": "These values are gathered from the members' own records, and the series may have further members that aren't given here. A pair of members is compared in the methods that have both. The methods disagree on it if two put it in opposite orders, each by more than any stated margin, and it's otherwise too close to tell if one is within that margin. Signs are counted likewise. A percentage is null where the mean size is within the margin. Agreement between methods doesn't show that they're right.", "quantities": [{"quantity": "the reaction's enthalpy at 298 K, in kJ/mol", "methods_and_checks": ["Single points, in Gaussian bases, on PBE0-D3(BJ) structures, with shared vibrational and spin–orbit terms. CCSD(T) is in a triple-zeta basis, with MP2's correction to quadruple zeta. A member may never have been made. The check that follows covers only the members that are marked as within it. On 16 measured enthalpies of reductive elimination (of H2, CH4, SiH4 or a halogen, mostly from groups 13 and 14), ωB97M-V is off by a mean of 11 kJ/mol (3.7%), and passes the marks that were set beforehand."], "members": [{"member": "Ti(nBu)(NMe2)3", "ωB97M-V": 111.6, "PBE0-D3(BJ)": 124.5, "r²SCAN-D4": 116.9, "ωB97M(2)": 113.7, "CCSD(T)": 114.2}, {"member": "Zr(nBu)(NMe2)3", "ωB97M-V": 108.0, "PBE0-D3(BJ)": 120.6, "r²SCAN-D4": 111.9, "ωB97M(2)": 109.5, "CCSD(T)": 108.4}, {"member": "Hf(nBu)(NMe2)3", "ωB97M-V": 110.1, "PBE0-D3(BJ)": 121.2, "r²SCAN-D4": 112.6, "ωB97M(2)": 113.0, "CCSD(T)": 109.3}, {"member": "Si(nBu)(NMe2)3", "ωB97M-V": 122.7, "PBE0-D3(BJ)": 130.1, "r²SCAN-D4": 121.7, "ωB97M(2)": 121.3, "CCSD(T)": 117.5}], "agreement": {"margin": 4.0, "all methods": {"on_each_member's_sign": {"agree": 4, "disagree": 0}, "on_each_pair's_order": {"agree": 2, "disagree": 0, "too_close_to_tell": 4}}, "PBE0-D3(BJ) against ωB97M-V": {"on_each_member's_sign": {"agree": 4, "disagree": 0}, "on_each_pair's_order": {"agree": 3, "disagree": 0, "too_close_to_tell": 3}, "mean_difference": 11.0, "mean_absolute_difference_as_percent_of_the_mean_size": 9.7, "mean_absolute_difference_in_changes_between_members_as_percent_of_their_mean_size": 39.5}, "r²SCAN-D4 against ωB97M-V": {"on_each_member's_sign": {"agree": 4, "disagree": 0}, "on_each_pair's_order": {"agree": 3, "disagree": 0, "too_close_to_tell": 3}, "mean_difference": 2.68, "mean_absolute_difference_as_percent_of_the_mean_size": 2.8, "mean_absolute_difference_in_changes_between_members_as_percent_of_their_mean_size": 44.5}, "ωB97M(2) against ωB97M-V": {"on_each_member's_sign": {"agree": 4, "disagree": 0}, "on_each_pair's_order": {"agree": 3, "disagree": 0, "too_close_to_tell": 3}, "mean_difference": 1.28, "mean_absolute_difference_as_percent_of_the_mean_size": 1.7, "mean_absolute_difference_in_changes_between_members_as_percent_of_their_mean_size": 29.6}, "CCSD(T) against ωB97M-V": {"on_each_member's_sign": {"agree": 4, "disagree": 0}, "on_each_pair's_order": {"agree": 2, "disagree": 0, "too_close_to_tell": 4}, "mean_difference": -0.75, "mean_absolute_difference_as_percent_of_the_mean_size": 2.0, "mean_absolute_difference_in_changes_between_members_as_percent_of_their_mean_size": 53.9}}}, {"quantity": "the saddle point's enthalpy over the separate reactants at 298 K, in kJ/mol", "methods_and_checks": ["Single points, in Gaussian bases, on PBE0-D3(BJ) structures, with shared vibrational and spin–orbit terms. CCSD(T) is in a triple-zeta basis, with MP2's correction to quadruple zeta. A member may never have been made. The check that follows covers only the members that are marked as within it. A check on 9 measured activation energies (of β-hydride elimination from alkyls of B, Al and Ga, and of the decay of SiH4, Si2H6 and GeH4) missed its marks, as only 5 gave a saddle in PBE0. With ωB97M-V added for such saddles, 9 of the same cases give one, and ωB97M-V is off by a mean of 10 kJ/mol (6.3%), and most on Si2H6, whose saddle lies under its products. Its changes between like molecules are 83% off, and too few are clear for a verdict."], "members": [{"member": "Ti(nBu)(NMe2)3", "note": "PBE0-D3(BJ) gave no saddle here that could be followed down to both sides, so for this barrier the structures and vibrations of the saddle and the reactants are ωB97M-V's.", "ωB97M-V": 147.3, "PBE0-D3(BJ)": 152.5, "r²SCAN-D4": 147.1, "ωB97M(2)": 147.8, "CCSD(T)": 145.7}, {"member": "Zr(nBu)(NMe2)3", "ωB97M-V": 125.1, "PBE0-D3(BJ)": 126.2, "r²SCAN-D4": 119.3, "ωB97M(2)": 127.5, "CCSD(T)": 126.4}, {"member": "Hf(nBu)(NMe2)3", "ωB97M-V": 129.6, "PBE0-D3(BJ)": 133.4, "r²SCAN-D4": 124.5, "ωB97M(2)": 131.1, "CCSD(T)": 132.9}, {"member": "Si(nBu)(NMe2)3", "ωB97M-V": 336.0, "PBE0-D3(BJ)": 330.3, "r²SCAN-D4": 320.1, "ωB97M(2)": 339.2, "CCSD(T)": 339.0}], "agreement": {"margin": 4.0, "all methods": {"on_each_member's_sign": {"agree": 4, "disagree": 0}, "on_each_pair's_order": {"agree": 5, "disagree": 0, "too_close_to_tell": 1}}, "PBE0-D3(BJ) against ωB97M-V": {"on_each_member's_sign": {"agree": 4, "disagree": 0}, "on_each_pair's_order": {"agree": 6, "disagree": 0}, "mean_difference": 1.1, "mean_absolute_difference_as_percent_of_the_mean_size": 2.1, "mean_absolute_difference_in_changes_between_members_as_percent_of_their_mean_size": 5.4}, "r²SCAN-D4 against ωB97M-V": {"on_each_member's_sign": {"agree": 4, "disagree": 0}, "on_each_pair's_order": {"agree": 6, "disagree": 0}, "mean_difference": -6.75, "mean_absolute_difference_as_percent_of_the_mean_size": 3.7, "mean_absolute_difference_in_changes_between_members_as_percent_of_their_mean_size": 7.3}, "ωB97M(2) against ωB97M-V": {"on_each_member's_sign": {"agree": 4, "disagree": 0}, "on_each_pair's_order": {"agree": 5, "disagree": 0, "too_close_to_tell": 1}, "mean_difference": 1.9, "mean_absolute_difference_as_percent_of_the_mean_size": 1.0, "mean_absolute_difference_in_changes_between_members_as_percent_of_their_mean_size": 1.4}, "CCSD(T) against ωB97M-V": {"on_each_member's_sign": {"agree": 4, "disagree": 0}, "on_each_pair's_order": {"agree": 6, "disagree": 0}, "mean_difference": 1.5, "mean_absolute_difference_as_percent_of_the_mean_size": 1.2, "mean_absolute_difference_in_changes_between_members_as_percent_of_their_mean_size": 2.5}}}]}